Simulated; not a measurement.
{"formula": "Ta4Nb3W2", "space_group": "C2/m", "property": "plasma frequency and Fermi velocity", "method": {"name": "r²SCAN", "program": "The DFT code and BoltzTraP2 26.3.1", "known_error": "In our tests on 28 metals, its plasma frequencies missed the measured ones by 13% in the median and were mostly too high, most of all in the magnets Fe and FeSn, at 1.7 and 2.6 times the measured."}, "notes": ["BoltzTraP2 interpolated the bands from 15694 irreducible k-points. The sums over the Fermi surface are at 300 K, without spin–orbit coupling. The plasma frequency is Drude's, unscreened. All electrons are taken to have one mean free path λ, which isn't calculated. Correlations that make electrons heavier are left out."], "structure": {"cell": {"a": 13.965, "b": 3.252, "c": 7.307, "beta": 108.63}, "sites": [["Ta", "4i", 0.2212, 0, 0.3258], ["Ta", "4i", 0.444, 0, 0.6646], ["Nb", "2a", 0, 0, 0], ["Nb", "4i", 0.1124, 0, 0.6744], ["W", "4i", 0.3315, 0, 0.0011]], "relaxed_in": "r²SCAN", "starting_structure": "a calculated one from the Alexandria database"}, "values": {"plasma_frequency_eV": 6.97, "rms_fermi_velocity_1e5_m_per_s": 5.63, "resistivity_times_mean_free_path_1e-16_ohm_m2": 6.06, "lowest_plasma_frequency_eV": 6.35, "highest_plasma_frequency_eV": 7.91, "resistivity_times_mean_free_path_along_best_axis_1e-16_ohm_m2": 4.57, "resistivity_times_mean_free_path_along_worst_axis_1e-16_ohm_m2": 7.49}, "ground_state": {"method": "r²SCAN", "program": "dft", "energy_above_hull_meV_per_atom": 37, "magnetic_order": "none"}, "notes_on_the_results": {"notes": ["The plasma frequency is 7.91 eV along b, 6.53 along [10−1] and 6.35 at 22° from the normal to the ab plane, with a root mean square of 6.97. On their own k-mesh, these sums have 1.02 states per eV and atom at the Fermi level.", "The resistivity times λ is 4.57 × 10⁻¹⁶ Ω m² along b, 7.01 at 16° from a and 7.49 at 16° from the normal to the ab plane, with a harmonic mean of 6.06."]}, "run_times": {"this_property": ["r²SCAN single point with band energies, 27 runs (9 atoms, 288 k-points): from 10 s (bands at 144 k-points) to 36 s (bands at 1,427 k-points) on 16 vCPUs (AMD EPYC), summing to 11 min.", "BoltzTraP2, band interpolation and Boltzmann transport, 4 runs (9 atoms): from 8 s (12 bands, 144 irreducible k-points) to 59 s (13 bands, 2,646 irreducible k-points) on 4 vCPUs (AMD EPYC), summing to 97 s.", "BoltzTraP2, band interpolation and Boltzmann transport, 2 runs (9 atoms, 13 bands): 2.8 min (7,453 irreducible k-points) and 13 min (15,694 irreducible k-points) on 32 vCPUs (Intel Xeon).", "Together these used 11 vCPU-hours."]}}